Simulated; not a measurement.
{"formula": "RbPb2InCl8", "space_group": "P2/m", "property": "Bader charges", "method": {"name": "r²SCAN+rVV10, with Bader's analysis of the density", "program": "our DFT code", "known_error": "In our tests on over 100 crystals, our DFT code's and VASP's mean charges of an element differed by 0.01 e in the median, and by about 0.3 e at most, in perchlorates, where our DFT code's match a calculation with all the electrons."}, "notes": ["A Bader charge is not an oxidation state: in a salt it's usually smaller, and in an alloy it also counts how the atoms share the space.", "Our own script averages the atoms' charges, and gives any maximum of the density on a bond between two like atoms of a non-metal or metalloid to those atoms.", "The values leave out spin–orbit coupling.", "The remaining notes are on the crystal's structure and ground state.", "Without spin–orbit coupling, the gap in r²SCAN+rVV10 of a halide of Tl or Pb is typically about 10% too narrow.", "With spin–orbit coupling a gap in r²SCAN+rVV10 is usually too narrow, so it needn't be nearer the real one than the gap without."], "values": {"mean_charges_e": {"Rb": 0.86, "Pb": 1.36, "In": 1.76, "Cl": -0.67}, "mean_basin_volumes_Å3": {"Rb": 26.8, "Pb": 25.3, "In": 13.8, "Cl": 33.3}}, "structure": {"cell": {"a": 6.415, "b": 8.796, "c": 6.534, "beta": 90.61}, "sites": [["Rb", "1a", 0, 0, 0], ["Pb", "2l", 0.5, 0.255, 0.5], ["In", "1b", 0, 0.5, 0], ["Cl", "2m", 0.2582, 0, 0.6001], ["Cl", "2n", 0.2178, 0.5, 0.6728], ["Cl", "4o", 0.2411, 0.297, 0.1385]], "relaxed_in": "r²SCAN+rVV10", "starting_structure": "a calculated one from the Alexandria database"}, "ground_state": {"method": "r²SCAN+rVV10", "program": "our DFT code", "energy_above_hull_meV_per_atom": 88, "magnetic_order": "none"}, "notes_on_the_results": {"notes": ["The basins leave out 3% of the cell, where the density is under 0.001 electrons per bohr³."]}, "run_times": {"this_property": ["Our DFT code, r²SCAN+rVV10 single point with Bader charges (12 atoms, 96 k-points): 17 s on 16 vCPUs (Intel Xeon)."]}}